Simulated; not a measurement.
{"material": "Sb on CdZnTe₂(110)", "family": "semiconductors under one contact", "design": {"semiconductor": "CdZnTe2", "face": "(110)", "contact": "Sb"}, "name": "Sb on CdZnTe₂(110)", "semiconductor": "CdZnTe2", "semiconductor_face": "(110)", "contact": "Sb", "contact_structure": "arsenic type", "contact_space_group": "R-3m", "spin": "none, so any magnetic order is left out", "terminating_element": null, "segregated_element": null, "method": "Periodic cells of alternating semiconductor and contact, each with two interfaces and its own orientation of the contact, which takes the strain. The learned potential PET-MAD chose each cell's endings and arrangement. Our DFT code then relaxed all but the semiconductor's middle in r²SCAN (PAW, 480 eV). A barrier joins r²SCAN's Fermi level to the bulk's HSE06 band edges through the electrostatic potential in that middle, with spin–orbit coupling in the valence edge. It and the interface energy are means of the cell's two interfaces. The interface energy is against the bulk semiconductor and the strained contact, whose strain energy is the learned potential's, at the chemical potentials given, which are in the middle of any range that is left free, and against the pure element for any added atoms. That with no reservoir has each cell at the potentials that favour it least, of those that the two crystals allow with the difference between the two mixed elements held as given. A relaxation has settled once its forces are under 0.12 eV/Å and the next step promises under 0.03 eV, or once they are under 0.35 eV/Å and two steps have gained under 0.03 eV.", "check_against_measurements": {"summary": "The calculated electron barriers were compared with 84 published values, for cleanly laid metals and a few silicides on 16 semiconductors, and their difference between two semiconductors under one contact was 0.42 eV off (root mean square), or 0.38 eV without two partly finished cases. Diamond, SiC, GaN and ZnO were then set aside, as their barriers had been 0.6 to 1.2 eV off in separate checks of changing the contact, and on the other eleven it was 0.30 eV off, against 0.58 eV for predicting none, with barriers that were 0.16 eV too low on average, and nearly 0.4 eV on ZnS, ZnTe and CdTe. The difference between two contacts on one III–V crystal was worse than predicting none, and so was that between two nitrides or other such compounds on Si or Ge. On Ge, counting a later comparison, six of the seven contacts that were calculated under 0.35 eV measure 0.49 to 0.60. The ordered alloys, InAs, GaSb, AlSb, AlP, BP, BAs, BeTe, CdSe, the polar faces of CdS, compound contacts on any of these but Si and Ge, hole barriers, interface energies and the effect of changing the face are unchecked.", "properties": {"electron barrier": {"bar": "missed, with an error in a change of 0.42 eV, against a bar of 0.40 and 1.50 for predicting no change, once two partly finished cases are counted", "least_change_taken_as_resolved": "0.45 eV"}}, "failed": {"a barrier's change between two contacts on one III–V crystal": "an error in a change of 0.22 eV, against a bar of 0.40 and 0.17 for predicting no change", "a barrier's change between two nitrides or other such compounds on Si or Ge": "an error in a change of 0.36 eV, against a bar of 0.40 and 0.26 for predicting no change"}}, "notes": ["every interface is clean and at 0 K; the search lets the outer 3 to 4 Å of each crystal mix, which for a reactive metal can take up most or all of the contact, as that may be only 11 Å thick", "the search is short and can miss the lowest arrangement, and the barriers have no image lowering or band bending", "the k-mesh is shifted to leave out the zone's centre, so states at a band's very edge aren't sampled; a negative barrier means that the Fermi level lies in the band, and its size is rough", "VASP supplied the band edges' small steps from the k-mesh to the true extrema, and the spin–orbit shift", "the two mixed elements' chemical potentials differ as the energies of formation of CdTe and ZnTe do, or as nearly as the contact allows", "CdZnTe₂ is an ordered crystal, which stands for the alloy with equal parts", "a parent compound's calculated gap is 0.2 to 0.4 eV too narrow, so this crystal's is probably narrower than the real alloy's"], "electron_barrier_eV": 0.91, "hole_barrier_eV": 0.57, "hse06_band_gap_eV": 1.48, "interface_energy_J_per_m2": 0.59, "interface_energy_with_no_reservoir_J_per_m2": 0.62, "values_are": "means over the cells", "cells_without_a_result": 0, "barrier_standard_error_eV": 0.08, "barrier_standard_error_is": "from these cells' scatter", "chemical_potentials_against_the_elements_eV": {"Cd": -0.56, "Zn": -0.56, "Te": -0.56, "Sb": 0.0}, "cells": [{"contact_face": "(01-12)", "contact_strains_percent": [-2.1, -3.0], "area_angstrom2": 114.0, "formula": "Cd28Sb60Te52Zn24", "electron_barrier_eV": 1.01, "hole_barrier_eV": 0.47, "interface_energy_J_per_m2": 0.47, "k_mesh": [4, 2, 1], "largest_force_eV_per_angstrom": 0.04, "relaxation_settled": true, "thickest_mixed_layer_angstrom": 0.0, "contact_atoms": 60, "contact_atoms_over_3.6_angstrom_from_the_semiconductors": 52, "structure_from_the_learned_potential": {"lattice_angstrom": [[8.936, 0.0, 0.0], [0.0, 12.753, 0.0], [2.944, -4.397, 45.689]], "species": ["Sb", "Sb", "Sb", "Sb", "Sb", "Sb", "Sb", "Sb", "Sb", "Sb", "Sb", "Sb", "Te", "Te", "Te", "Te", "Cd", "Cd", "Cd", "Cd", "Te", "Te", "Zn", "Zn", "Zn", "Zn", "Te", "Te", "Te", "Te", "Cd", "Cd", "Te", "Te", "Cd", "Cd", "Zn", "Te", "Zn", "Te", "Zn", "Te", "Zn", "Te", "Te", "Cd", "Te", "Cd", "Te", "Cd", "Te", "Cd", "Zn", "Te", "Zn", "Te", "Zn", "Te", "Zn", "Te", "Te", "Cd", "Te", "Cd", "Te", "Cd", "Te", "Cd", "Zn", "Te", "Zn", "Te", "Zn", "Te", "Zn", "Te", "Te", "Cd", "Te", "Cd", "Te", "Cd", "Te", "Cd", "Zn", "Te", "Zn", "Te", "Zn", "Te", "Zn", "Te", "Te", "Cd", "Te", "Cd", "Te", "Cd", "Te", "Cd", "Zn", "Te", "Te", "Zn", "Zn", "Zn", "Te", "Te", "Cd", "Cd", "Cd", "Cd", "Te", "Te", "Te", "Te", "Sb", "Sb", "Sb", "Sb", "Sb", "Sb", "Sb", "Sb", "Sb", "Sb", "Sb", "Sb", "Sb", "Sb", "Sb", "Sb", "Sb", "Sb", "Sb", "Sb", "Sb", "Sb", "Sb", "Sb", "Sb", "Sb", "Sb", "Sb", "Sb", "Sb", "Sb", "Sb", "Sb", "Sb", "Sb", "Sb", "Sb", "Sb", "Sb", "Sb", "Sb", "Sb", "Sb", "Sb", "Sb", "Sb", "Sb", "Sb"], "cartesian_positions_angstrom": [[-0.316, 8.853, -17.81], [4.151, 8.853, -17.81], [-0.282, 0.385, -17.79], [4.186, 0.385, -17.792], [-0.301, 4.58, -17.863], [4.166, 4.58, -17.863], [6.708, 10.977, -17.802], [2.24, 10.978, -17.802], [2.229, 6.71, -17.782], [6.697, 6.71, -17.782], [6.722, 2.482, -17.427], [2.254, 2.481, -17.428], [0.017, 4.956, -14.526], [4.485, 4.956, -14.526], [4.444, 11.457, -14.512], [8.912, 11.457, -14.512], [6.716, 3.236, -14.583], [2.248, 3.236, -14.583], [6.676, 9.934, -13.987], [2.208, 9.934, -13.987], [6.689, 1.498, -12.337], [2.221, 1.499, -12.337], [4.454, 0.042, -12.238], [8.922, 0.042, -12.238], [4.468, 6.304, -12.291], [0.0, 6.304, -12.291], [6.7, 7.789, -12.257], [2.232, 7.789, -12.257], [0.001, 11.295, -10.032], [4.469, 11.295, -10.032], [2.231, 3.183, -10.082], [6.699, 3.183, -10.082], [-0.004, 4.908, -10.023], [4.463, 4.908, -10.024], [6.706, 9.562, -10.033], [2.238, 9.562, -10.033], [-0.001, 0.007, -7.807], [6.698, 7.834, -7.808], [-0.003, 6.373, -7.809], [6.699, 1.471, -7.829], [4.467, 0.007, -7.807], [2.23, 7.834, -7.808], [4.465, 6.373, -7.809], [2.232, 1.471, -7.829], [0.0, 11.288, -5.585], [6.702, 9.564, -5.585], [0.0, 4.912, -5.585], [6.702, 3.188, -5.585], [4.468, 11.288, -5.585], [2.234, 9.564, -5.585], [4.468, 4.912, -5.585], [2.234, 3.188, -5.585], [0.0, 0.0, -3.351], [6.702, 7.841, -3.351], [0.0, 6.376, -3.351], [6.702, 1.464, -3.351], [4.468, 0.0, -3.351], [2.234, 7.841, -3.351], [4.468, 6.376, -3.351], [2.234, 1.464, -3.351], [0.0, 11.288, -1.117], [6.702, 9.564, -1.117], [0.0, 4.912, -1.117], [6.702, 3.188, -1.117], [4.468, 11.288, -1.117], [2.234, 9.564, -1.117], [4.468, 4.912, -1.117], [2.234, 3.188, -1.117], [0.0, 0.0, 1.117], [6.702, 7.841, 1.117], [0.0, 6.376, 1.117], [6.702, 1.464, 1.117], [4.468, 0.0, 1.117], [2.234, 7.841, 1.117], [4.468, 6.376, 1.117], [2.234, 1.464, 1.117], [0.0, 11.288, 3.351], [6.702, 9.564, 3.351], [0.0, 4.912, 3.351], [6.702, 3.188, 3.351], [4.468, 11.288, 3.351], [2.234, 9.564, 3.351], [4.468, 4.912, 3.351], [2.234, 3.188, 3.351], [0.0, 0.0, 5.585], [6.702, 7.841, 5.585], [0.0, 6.376, 5.585], [6.702, 1.464, 5.585], [4.468, 0.0, 5.585], [2.234, 7.841, 5.585], [4.468, 6.376, 5.585], [2.234, 1.464, 5.585], [0.008, 11.274, 7.783], [6.712, 9.548, 7.845], [0.004, 4.919, 7.812], [6.707, 3.186, 7.816], [4.476, 11.274, 7.783], [2.244, 9.548, 7.845], [4.472, 4.919, 7.812], [2.24, 3.186, 7.816], [4.486, 6.422, 10.021], [2.237, 1.409, 10.031], [6.705, 1.409, 10.031], [0.019, 6.422, 10.021], [4.47, 12.666, 10.054], [0.002, 12.666, 10.054], [2.249, 7.873, 10.108], [6.717, 7.873, 10.108], [2.269, 3.557, 11.758], [6.736, 3.557, 11.758], [2.214, 9.618, 12.352], [6.681, 9.618, 12.353], [4.5, 5.084, 12.302], [0.032, 5.084, 12.302], [4.446, 11.333, 12.284], [8.914, 11.332, 12.284], [2.219, 8.747, 15.174], [6.687, 8.747, 15.178], [6.706, 0.222, 15.549], [2.238, 0.222, 15.549], [6.715, 4.5, 15.593], [2.248, 4.5, 15.592], [9.23, 10.835, 15.656], [4.762, 10.835, 15.656], [9.242, 6.656, 15.595], [4.774, 6.656, 15.595], [4.798, 2.365, 15.588], [9.265, 2.365, 15.588], [7.102, 4.494, 18.531], [2.634, 4.493, 18.53], [7.084, 8.748, 18.673], [2.616, 8.748, 18.669], [7.102, 0.232, 18.513], [2.634, 0.232, 18.512], [9.059, 2.361, 18.55], [4.591, 2.361, 18.55], [9.05, 6.639, 18.542], [4.582, 6.64, 18.542], [9.047, 10.838, 18.538], [4.579, 10.838, 18.538], [9.471, 6.594, 21.77], [5.003, 6.594, 21.77], [9.452, 10.848, 21.878], [4.984, 10.848, 21.878], [9.465, 2.354, 21.736], [4.998, 2.354, 21.736], [2.434, 4.477, 21.739], [6.902, 4.477, 21.739], [2.451, 8.724, 21.614], [6.919, 8.724, 21.61], [2.427, 0.235, 21.697], [6.894, 0.235, 21.697], [2.84, 8.754, 25.01], [7.308, 8.754, 25.007], [2.854, 0.203, 24.873], [7.321, 0.203, 24.873], [2.838, 4.464, 24.92], [7.306, 4.464, 24.92], [4.784, 6.603, 24.934], [9.252, 6.603, 24.934], [4.809, 10.843, 24.824], [9.276, 10.843, 24.825], [4.803, 2.34, 24.951], [9.271, 2.34, 24.951]]}, "structure_relaxed_in_r2scan": {"lattice_angstrom": [[8.936, 0.0, 0.0], [0.0, 12.753, 0.0], [2.957, -4.362, 45.66]], "species": ["Sb", "Sb", "Sb", "Sb", "Sb", "Sb", "Sb", "Sb", "Sb", "Sb", "Sb", "Sb", "Te", "Te", "Te", "Te", "Cd", "Cd", "Cd", "Cd", "Te", "Te", "Zn", "Zn", "Zn", "Zn", "Te", "Te", "Te", "Te", "Cd", "Cd", "Te", "Te", "Cd", "Cd", "Zn", "Te", "Zn", "Te", "Zn", "Te", "Zn", "Te", "Te", "Cd", "Te", "Cd", "Te", "Cd", "Te", "Cd", "Zn", "Te", "Zn", "Te", "Zn", "Te", "Zn", "Te", "Te", "Cd", "Te", "Cd", "Te", "Cd", "Te", "Cd", "Zn", "Te", "Zn", "Te", "Zn", "Te", "Zn", "Te", "Te", "Cd", "Te", "Cd", "Te", "Cd", "Te", "Cd", "Zn", "Te", "Zn", "Te", "Zn", "Te", "Zn", "Te", "Te", "Cd", "Te", "Cd", "Te", "Cd", "Te", "Cd", "Zn", "Te", "Te", "Zn", "Zn", "Zn", "Te", "Te", "Cd", "Cd", "Cd", "Cd", "Te", "Te", "Te", "Te", "Sb", "Sb", "Sb", "Sb", "Sb", "Sb", "Sb", "Sb", "Sb", "Sb", "Sb", "Sb", "Sb", "Sb", "Sb", "Sb", "Sb", "Sb", "Sb", "Sb", "Sb", "Sb", "Sb", "Sb", "Sb", "Sb", "Sb", "Sb", "Sb", "Sb", "Sb", "Sb", "Sb", "Sb", "Sb", "Sb", "Sb", "Sb", "Sb", "Sb", "Sb", "Sb", "Sb", "Sb", "Sb", "Sb", "Sb", "Sb"], "cartesian_positions_angstrom": [[-0.37, 8.849, -17.824], [4.097, 8.849, -17.824], [-0.309, 0.371, -17.854], [4.159, 0.371, -17.854], [-0.315, 4.573, -17.917], [4.153, 4.573, -17.917], [6.686, 10.983, -17.842], [2.218, 10.983, -17.842], [2.2, 6.695, -17.821], [6.667, 6.695, -17.821], [6.719, 2.481, -17.459], [2.251, 2.481, -17.459], [0.006, 4.987, -14.535], [4.474, 4.987, -14.535], [4.473, 11.439, -14.519], [8.941, 11.439, -14.519], [6.704, 3.275, -14.562], [2.236, 3.275, -14.562], [6.706, 9.943, -13.94], [2.238, 9.943, -13.94], [6.701, 1.5, -12.346], [2.234, 1.5, -12.346], [4.468, 0.038, -12.246], [8.936, 0.038, -12.246], [4.487, 6.293, -12.276], [0.02, 6.293, -12.276], [6.718, 7.781, -12.253], [2.25, 7.781, -12.253], [0.004, 11.295, -10.035], [4.471, 11.295, -10.035], [2.235, 3.182, -10.086], [6.703, 3.182, -10.086], [0.002, 4.9, -10.015], [4.47, 4.9, -10.015], [6.706, 9.564, -10.035], [2.238, 9.564, -10.035], [0.001, 0.01, -7.806], [6.702, 7.839, -7.811], [0.0, 6.379, -7.805], [6.702, 1.471, -7.831], [4.468, 0.01, -7.806], [2.234, 7.839, -7.811], [4.468, 6.379, -7.806], [2.235, 1.471, -7.831], [0.0, 11.288, -5.585], [6.702, 9.564, -5.585], [0.0, 4.912, -5.585], [6.702, 3.188, -5.585], [4.468, 11.288, -5.585], [2.234, 9.564, -5.585], [4.468, 4.912, -5.585], [2.234, 3.188, -5.585], [0.0, 0.0, -3.351], [6.702, 7.841, -3.351], [0.0, 6.376, -3.351], [6.702, 1.464, -3.351], [4.468, 0.0, -3.351], [2.234, 7.841, -3.351], [4.468, 6.376, -3.351], [2.234, 1.464, -3.351], [0.0, 11.288, -1.117], [6.702, 9.564, -1.117], [0.0, 4.912, -1.117], [6.702, 3.188, -1.117], [4.468, 11.288, -1.117], [2.234, 9.564, -1.117], [4.468, 4.912, -1.117], [2.234, 3.188, -1.117], [0.0, 0.0, 1.117], [6.702, 7.841, 1.117], [0.0, 6.376, 1.117], [6.702, 1.464, 1.117], [4.468, 0.0, 1.117], [2.234, 7.841, 1.117], [4.468, 6.376, 1.117], [2.234, 1.464, 1.117], [0.0, 11.288, 3.351], [6.702, 9.564, 3.351], [0.0, 4.912, 3.351], [6.702, 3.188, 3.351], [4.468, 11.288, 3.351], [2.234, 9.564, 3.351], [4.468, 4.912, 3.351], [2.234, 3.188, 3.351], [0.0, 0.0, 5.585], [6.702, 7.841, 5.585], [0.0, 6.376, 5.585], [6.702, 1.464, 5.585], [4.468, 0.0, 5.585], [2.234, 7.841, 5.585], [4.468, 6.376, 5.585], [2.234, 1.464, 5.585], [0.0, 11.263, 7.787], [6.703, 9.54, 7.848], [-0.002, 4.911, 7.814], [6.7, 3.18, 7.814], [4.468, 11.263, 7.787], [2.235, 9.54, 7.848], [4.466, 4.911, 7.814], [2.232, 3.18, 7.814], [4.471, 6.404, 10.03], [2.219, 1.39, 10.029], [6.687, 1.39, 10.029], [0.004, 6.404, 10.03], [4.45, 12.65, 10.052], [-0.018, 12.65, 10.052], [2.236, 7.863, 10.116], [6.704, 7.863, 10.117], [2.238, 3.549, 11.722], [6.706, 3.549, 11.722], [2.216, 9.636, 12.333], [6.684, 9.637, 12.333], [4.471, 5.047, 12.307], [0.003, 5.047, 12.307], [4.444, 11.347, 12.315], [8.912, 11.347, 12.315], [2.219, 8.761, 15.224], [6.687, 8.761, 15.224], [6.72, 0.231, 15.556], [2.252, 0.231, 15.556], [6.737, 4.513, 15.66], [2.27, 4.513, 15.66], [9.245, 10.849, 15.71], [4.777, 10.849, 15.71], [9.265, 6.652, 15.658], [4.797, 6.652, 15.658], [4.84, 2.357, 15.604], [9.308, 2.357, 15.604], [7.094, 4.505, 18.562], [2.627, 4.505, 18.562], [7.091, 8.757, 18.624], [2.623, 8.757, 18.624], [7.082, 0.226, 18.533], [2.614, 0.226, 18.533], [9.066, 2.358, 18.559], [4.599, 2.358, 18.559], [9.069, 6.648, 18.575], [4.601, 6.648, 18.575], [9.059, 10.855, 18.596], [4.591, 10.855, 18.596], [9.465, 6.604, 21.764], [4.997, 6.604, 21.764], [9.445, 10.859, 21.874], [4.978, 10.86, 21.873], [9.45, 2.358, 21.698], [4.982, 2.358, 21.698], [2.432, 4.482, 21.753], [6.9, 4.482, 21.753], [2.446, 8.738, 21.596], [6.913, 8.738, 21.596], [2.426, 0.247, 21.655], [6.894, 0.247, 21.655], [2.835, 8.76, 24.916], [7.303, 8.76, 24.915], [2.83, 0.209, 24.833], [7.297, 0.209, 24.833], [2.835, 4.485, 24.898], [7.303, 4.485, 24.898], [4.813, 6.629, 24.884], [9.28, 6.629, 24.884], [4.809, 10.862, 24.835], [9.276, 10.862, 24.835], [4.808, 2.341, 24.922], [9.276, 2.341, 24.922]]}}, {"contact_face": "(11-20)", "contact_strains_percent": [3.0, -4.8], "area_angstrom2": 85.5, "formula": "Cd21Sb32Te39Zn18", "electron_barrier_eV": 1.07, "hole_barrier_eV": 0.41, "interface_energy_J_per_m2": 0.66, "rough_electron_barriers_at_the_semiconductors_upper_and_lower_faces_from_the_field_in_its_middle_eV": [1.0, 1.13], "k_mesh": [4, 2, 1], "largest_force_eV_per_angstrom": 0.08, "relaxation_settled": true, "thickest_mixed_layer_angstrom": 0.0, "contact_atoms": 32, "contact_atoms_over_3.6_angstrom_from_the_semiconductors": 25, "structure_from_the_learned_potential": {"lattice_angstrom": [[-4.468, 6.376, 0.0], [-8.936, -6.376, 0.0], [3.473, 2.836, 41.72]], "species": ["Sb", "Sb", "Sb", "Sb", "Sb", "Sb", "Sb", "Te", "Te", "Cd", "Te", "Cd", "Cd", "Zn", "Zn", "Te", "Zn", "Te", "Te", "Te", "Te", "Te", "Cd", "Cd", "Cd", "Zn", "Te", "Zn", "Te", "Zn", "Te", "Te", "Cd", "Te", "Cd", "Te", "Cd", "Zn", "Te", "Zn", "Te", "Zn", "Te", "Te", "Cd", "Te", "Cd", "Te", "Cd", "Zn", "Te", "Zn", "Te", "Zn", "Te", "Te", "Cd", "Te", "Cd", "Te", "Cd", "Zn", "Te", "Zn", "Te", "Zn", "Te", "Te", "Cd", "Te", "Cd", "Te", "Cd", "Zn", "Te", "Te", "Te", "Zn", "Zn", "Cd", "Cd", "Te", "Te", "Cd", "Te", "Sb", "Sb", "Sb", "Sb", "Sb", "Sb", "Sb", "Sb", "Sb", "Sb", "Sb", "Sb", "Sb", "Sb", "Sb", "Sb", "Sb", "Sb", "Sb", "Sb", "Sb", "Sb", "Sb", "Sb", "Sb"], "cartesian_positions_angstrom": [[-4.836, 1.43, -18.198], [-8.262, 2.435, -18.06], [-12.333, -0.797, -17.926], [-9.616, -1.694, -17.993], [-2.222, 0.442, -17.758], [-6.439, -3.013, -17.583], [-6.701, 0.934, -16.15], [-4.442, -1.327, -14.594], [-4.506, 5.034, -14.61], [-6.68, 3.259, -14.463], [-8.94, -1.319, -14.51], [-6.689, -3.045, -14.58], [-11.205, -2.777, -13.922], [-4.531, -0.062, -12.29], [-4.451, 6.369, -12.333], [-11.172, 1.5, -12.409], [-8.925, 0.024, -12.241], [-2.261, 1.407, -12.251], [-6.702, 1.491, -12.191], [-4.481, -1.475, -10.03], [-8.952, -1.464, -10.028], [-4.444, 4.936, -10.058], [-6.718, -3.202, -10.125], [-11.17, -3.21, -10.023], [-6.683, 3.226, -9.989], [-8.949, 0.002, -7.81], [-2.238, 1.444, -7.799], [-4.48, -0.008, -7.815], [-11.171, 1.485, -7.844], [-13.387, 0.002, -7.818], [-6.707, 1.457, -7.796], [-8.936, -1.464, -5.585], [-2.234, 3.188, -5.585], [-4.468, -1.464, -5.585], [-6.702, -3.188, -5.585], [-4.468, 4.912, -5.585], [-6.702, 3.188, -5.585], [-8.936, 0.0, -3.351], [-2.234, 1.464, -3.351], [-4.468, 0.0, -3.351], [-11.169, 1.464, -3.351], [-13.403, 0.0, -3.351], [-6.702, 1.464, -3.351], [-8.936, -1.464, -1.117], [-2.234, 3.188, -1.117], [-4.468, -1.464, -1.117], [-6.702, -3.188, -1.117], [-4.468, 4.912, -1.117], [-6.702, 3.188, -1.117], [-8.936, 0.0, 1.117], [-2.234, 1.464, 1.117], [-4.468, 0.0, 1.117], [-11.169, 1.464, 1.117], [-13.403, 0.0, 1.117], [-6.702, 1.464, 1.117], [-8.936, -1.464, 3.351], [-2.234, 3.188, 3.351], [-4.468, -1.464, 3.351], [-6.702, -3.188, 3.351], [-4.468, 4.912, 3.351], [-6.702, 3.188, 3.351], [-8.936, 0.0, 5.585], [-2.234, 1.464, 5.585], [-4.468, 0.0, 5.585], [-11.169, 1.464, 5.585], [-13.403, 0.0, 5.585], [-6.702, 1.464, 5.585], [-8.968, -1.488, 7.757], [-2.249, 3.134, 7.879], [-4.417, -1.451, 7.836], [-6.681, -3.111, 7.736], [-4.469, 4.904, 7.822], [-6.681, 3.152, 7.854], [-13.427, 0.054, 10.008], [-11.184, 1.478, 9.896], [-6.653, 1.4, 10.063], [-2.249, 1.486, 10.207], [-4.429, -0.111, 10.161], [-8.928, 0.016, 9.923], [-6.809, 2.87, 12.484], [-11.054, -3.07, 12.378], [-4.613, 4.734, 12.133], [-4.415, -1.549, 12.398], [-6.805, -2.986, 11.998], [-8.928, -1.195, 12.221], [-11.428, 1.067, 13.785], [-10.706, -2.447, 15.194], [-6.491, 1.269, 14.89], [-4.728, 5.653, 14.939], [-3.111, 0.097, 15.108], [-7.973, -3.156, 15.421], [-9.189, 2.096, 15.375], [-2.698, 2.163, 17.263], [-9.946, 0.245, 17.424], [-8.468, 4.592, 17.236], [-5.489, 3.061, 17.084], [-12.697, 1.194, 17.556], [-6.825, -1.024, 17.428], [-7.78, -3.02, 19.498], [-6.284, 1.238, 19.269], [-4.808, 5.405, 19.489], [-10.559, -2.29, 19.489], [-8.99, 2.118, 19.437], [-3.039, -0.184, 19.598], [-8.383, 4.411, 22.046], [-2.395, 2.277, 21.678], [-9.835, 0.293, 21.621], [-6.702, -1.144, 21.997], [-5.182, 3.148, 21.678], [-12.634, 1.092, 21.895]]}, "structure_relaxed_in_r2scan": {"lattice_angstrom": [[-4.468, 6.376, 0.0], [-8.936, -6.376, 0.0], [3.459, 2.85, 41.828]], "species": ["Sb", "Sb", "Sb", "Sb", "Sb", "Sb", "Sb", "Te", "Te", "Cd", "Te", "Cd", "Cd", "Zn", "Zn", "Te", "Zn", "Te", "Te", "Te", "Te", "Te", "Cd", "Cd", "Cd", "Zn", "Te", "Zn", "Te", "Zn", "Te", "Te", "Cd", "Te", "Cd", "Te", "Cd", "Zn", "Te", "Zn", "Te", "Zn", "Te", "Te", "Cd", "Te", "Cd", "Te", "Cd", "Zn", "Te", "Zn", "Te", "Zn", "Te", "Te", "Cd", "Te", "Cd", "Te", "Cd", "Zn", "Te", "Zn", "Te", "Zn", "Te", "Te", "Cd", "Te", "Cd", "Te", "Cd", "Zn", "Te", "Te", "Te", "Zn", "Zn", "Cd", "Cd", "Te", "Te", "Cd", "Te", "Sb", "Sb", "Sb", "Sb", "Sb", "Sb", "Sb", "Sb", "Sb", "Sb", "Sb", "Sb", "Sb", "Sb", "Sb", "Sb", "Sb", "Sb", "Sb", "Sb", "Sb", "Sb", "Sb", "Sb", "Sb"], "cartesian_positions_angstrom": [[-4.8, 1.422, -18.269], [-8.27, 2.408, -18.109], [-12.331, -0.929, -18.025], [-9.609, -1.711, -18.071], [-2.196, 0.439, -17.82], [-6.46, -3.127, -17.587], [-6.644, 0.984, -16.2], [-4.436, -1.314, -14.606], [-4.526, 5.066, -14.542], [-6.665, 3.277, -14.417], [-8.944, -1.319, -14.523], [-6.687, -3.028, -14.556], [-11.222, -2.762, -13.917], [-4.536, -0.054, -12.295], [-4.458, 6.384, -12.286], [-11.173, 1.51, -12.394], [-8.926, 0.028, -12.249], [-2.266, 1.426, -12.247], [-6.709, 1.501, -12.189], [-4.484, -1.465, -10.033], [-8.956, -1.458, -10.035], [-4.452, 4.945, -10.032], [-6.72, -3.191, -10.12], [-11.181, -3.199, -10.022], [-6.69, 3.236, -9.986], [-8.949, 0.005, -7.811], [-2.238, 1.455, -7.801], [-4.481, -0.001, -7.814], [-11.169, 1.492, -7.843], [-13.387, 0.014, -7.804], [-6.708, 1.464, -7.797], [-8.936, -1.464, -5.585], [-2.234, 3.188, -5.585], [-4.468, -1.464, -5.585], [-6.702, -3.188, -5.585], [-4.468, 4.912, -5.585], [-6.702, 3.188, -5.585], [-8.936, 0.0, -3.351], [-2.234, 1.464, -3.351], [-4.468, 0.0, -3.351], [-11.169, 1.464, -3.351], [-13.403, 0.0, -3.351], [-6.702, 1.464, -3.351], [-8.936, -1.464, -1.117], [-2.234, 3.188, -1.117], [-4.468, -1.464, -1.117], [-6.702, -3.188, -1.117], [-4.468, 4.912, -1.117], [-6.702, 3.188, -1.117], [-8.936, 0.0, 1.117], [-2.234, 1.464, 1.117], [-4.468, 0.0, 1.117], [-11.169, 1.464, 1.117], [-13.403, 0.0, 1.117], [-6.702, 1.464, 1.117], [-8.936, -1.464, 3.351], [-2.234, 3.188, 3.351], [-4.468, -1.464, 3.351], [-6.702, -3.188, 3.351], [-4.468, 4.912, 3.351], [-6.702, 3.188, 3.351], [-8.936, 0.0, 5.585], [-2.234, 1.464, 5.585], [-4.468, 0.0, 5.585], [-11.169, 1.464, 5.585], [-13.403, 0.0, 5.585], [-6.702, 1.464, 5.585], [-8.97, -1.491, 7.753], [-2.258, 3.133, 7.878], [-4.418, -1.45, 7.83], [-6.681, -3.1, 7.718], [-4.475, 4.903, 7.824], [-6.685, 3.153, 7.849], [-13.438, 0.059, 10.004], [-11.186, 1.463, 9.852], [-6.654, 1.409, 10.06], [-2.258, 1.49, 10.202], [-4.44, -0.113, 10.153], [-8.925, 0.008, 9.922], [-6.812, 2.91, 12.459], [-11.056, -3.052, 12.354], [-4.605, 4.787, 12.181], [-4.453, -1.56, 12.366], [-6.813, -2.992, 11.903], [-8.919, -1.193, 12.22], [-11.39, 1.132, 13.771], [-10.738, -2.555, 15.196], [-6.472, 1.271, 14.855], [-4.702, 5.682, 15.002], [-3.058, 0.119, 15.107], [-8.022, -3.2, 15.488], [-9.143, 2.092, 15.41], [-2.744, 2.082, 17.3], [-9.957, 0.272, 17.465], [-8.461, 4.58, 17.247], [-5.493, 3.048, 17.018], [-12.719, 1.179, 17.581], [-6.813, -1.02, 17.432], [-7.787, -3.011, 19.509], [-6.275, 1.236, 19.25], [-4.81, 5.432, 19.59], [-10.57, -2.308, 19.507], [-8.963, 2.137, 19.443], [-3.011, -0.17, 19.674], [-8.394, 4.314, 22.117], [-2.42, 2.255, 21.682], [-9.865, 0.246, 21.604], [-6.677, -1.15, 22.047], [-5.19, 3.149, 21.71], [-12.646, 1.071, 21.905]]}}, {"contact_face": "(11-20)", "contact_strains_percent": [3.6, -5.3], "area_angstrom2": 57.0, "formula": "Cd13Sb23Te25Zn11", "electron_barrier_eV": 0.71, "hole_barrier_eV": 0.77, "interface_energy_J_per_m2": 0.57, "rough_electron_barriers_at_the_semiconductors_upper_and_lower_faces_from_the_field_in_its_middle_eV": [0.48, 0.93], "k_mesh": [4, 4, 1], "largest_force_eV_per_angstrom": 0.053, "relaxation_settled": true, "thickest_mixed_layer_angstrom": 0.2, "contact_atoms": 23, "contact_atoms_over_3.6_angstrom_from_the_semiconductors": 18, "structure_from_the_learned_potential": {"lattice_angstrom": [[4.468, 6.376, 0.0], [-4.468, 6.376, 0.0], [-0.121, -3.697, 41.961]], "species": ["Sb", "Sb", "Sb", "Sb", "Sb", "Te", "Te", "Zn", "Te", "Cd", "Te", "Cd", "Zn", "Te", "Zn", "Te", "Te", "Cd", "Te", "Cd", "Zn", "Te", "Zn", "Te", "Te", "Cd", "Te", "Cd", "Zn", "Te", "Zn", "Te", "Te", "Cd", "Te", "Cd", "Zn", "Te", "Zn", "Te", "Te", "Cd", "Te", "Cd", "Zn", "Zn", "Te", "Te", "Te", "Te", "Cd", "Cd", "Cd", "Sb", "Te", "Sb", "Sb", "Sb", "Sb", "Sb", "Sb", "Sb", "Sb", "Sb", "Sb", "Sb", "Sb", "Sb", "Sb", "Sb", "Sb", "Sb"], "cartesian_positions_angstrom": [[0.697, 8.896, -16.084], [5.277, 6.016, -16.065], [0.749, 2.489, -15.976], [0.731, 6.061, -15.948], [-0.07, 9.695, -13.437], [-2.089, 7.921, -12.457], [2.042, 8.081, -12.443], [0.019, 6.694, -11.565], [-0.024, 11.551, -10.192], [2.038, 9.68, -10.002], [0.028, 4.77, -9.902], [-2.019, 9.593, -10.054], [-4.476, 6.345, -7.845], [-2.222, 7.844, -7.838], [0.008, 6.395, -7.765], [2.221, 7.864, -7.837], [0.0, 11.288, -5.585], [2.234, 3.188, -5.585], [0.0, 4.912, -5.585], [2.234, 9.564, -5.585], [-4.468, 6.376, -3.351], [-2.234, 7.841, -3.351], [0.0, 6.376, -3.351], [2.234, 7.841, -3.351], [0.0, 11.288, -1.117], [2.234, 3.188, -1.117], [0.0, 4.912, -1.117], [2.234, 9.564, -1.117], [-4.468, 6.376, 1.117], [-2.234, 7.841, 1.117], [0.0, 6.376, 1.117], [2.234, 7.841, 1.117], [0.0, 11.288, 3.351], [2.234, 3.188, 3.351], [0.0, 4.912, 3.351], [2.234, 9.564, 3.351], [-4.468, 6.376, 5.585], [-2.234, 7.841, 5.585], [0.0, 6.376, 5.585], [2.234, 7.841, 5.585], [0.001, 11.238, 7.754], [2.214, 3.165, 7.834], [-0.004, 4.916, 7.83], [2.255, 9.54, 7.829], [0.006, -0.026, 9.919], [-0.017, 6.393, 10.039], [2.251, 7.807, 10.073], [-2.265, 7.841, 10.105], [0.005, 11.108, 12.021], [-0.017, 4.958, 12.293], [-2.152, 3.123, 12.323], [-2.331, 9.523, 12.405], [-0.082, 6.344, 14.798], [-0.123, 12.548, 14.653], [2.213, 8.195, 14.855], [-2.393, 8.014, 14.814], [0.687, 5.272, 17.34], [0.582, 8.964, 17.41], [0.777, 2.434, 17.325], [0.648, 11.768, 17.534], [2.732, 8.597, 19.502], [-1.605, 8.558, 19.502], [2.929, 5.65, 19.529], [-1.364, 5.604, 19.388], [0.591, 11.71, 21.624], [0.586, 5.293, 21.685], [0.737, 8.847, 21.604], [0.716, 2.478, 21.579], [2.9, 8.441, 23.974], [-1.693, 8.49, 24.064], [3.152, 5.514, 23.826], [-1.647, 5.551, 24.03]]}, "structure_relaxed_in_r2scan": {"lattice_angstrom": [[4.468, 6.376, 0.0], [-4.468, 6.376, 0.0], [-0.106, -3.619, 42.096]], "species": ["Sb", "Sb", "Sb", "Sb", "Sb", "Te", "Te", "Zn", "Te", "Cd", "Te", "Cd", "Zn", "Te", "Zn", "Te", "Te", "Cd", "Te", "Cd", "Zn", "Te", "Zn", "Te", "Te", "Cd", "Te", "Cd", "Zn", "Te", "Zn", "Te", "Te", "Cd", "Te", "Cd", "Zn", "Te", "Zn", "Te", "Te", "Cd", "Te", "Cd", "Zn", "Zn", "Te", "Te", "Te", "Te", "Cd", "Cd", "Cd", "Sb", "Te", "Sb", "Sb", "Sb", "Sb", "Sb", "Sb", "Sb", "Sb", "Sb", "Sb", "Sb", "Sb", "Sb", "Sb", "Sb", "Sb", "Sb"], "cartesian_positions_angstrom": [[0.669, 8.815, -16.139], [5.272, 5.98, -16.161], [0.662, 2.438, -16.02], [0.726, 5.969, -16.006], [-0.08, 9.677, -13.499], [-2.074, 7.928, -12.448], [2.055, 8.115, -12.439], [0.044, 6.724, -11.55], [-0.007, 11.546, -10.179], [2.058, 9.687, -10.005], [0.044, 4.788, -9.892], [-2.01, 9.599, -10.053], [-4.47, 6.337, -7.844], [-2.222, 7.851, -7.832], [0.015, 6.409, -7.764], [2.237, 7.872, -7.834], [0.0, 11.288, -5.585], [2.234, 3.188, -5.585], [0.0, 4.912, -5.585], [2.234, 9.564, -5.585], [-4.468, 6.376, -3.351], [-2.234, 7.841, -3.351], [0.0, 6.376, -3.351], [2.234, 7.841, -3.351], [0.0, 11.288, -1.117], [2.234, 3.188, -1.117], [0.0, 4.912, -1.117], [2.234, 9.564, -1.117], [-4.468, 6.376, 1.117], [-2.234, 7.841, 1.117], [0.0, 6.376, 1.117], [2.234, 7.841, 1.117], [0.0, 11.288, 3.351], [2.234, 3.188, 3.351], [0.0, 4.912, 3.351], [2.234, 9.564, 3.351], [-4.468, 6.376, 5.585], [-2.234, 7.841, 5.585], [0.0, 6.376, 5.585], [2.234, 7.841, 5.585], [-0.007, 11.25, 7.754], [2.209, 3.163, 7.836], [-0.006, 4.92, 7.82], [2.246, 9.557, 7.807], [0.008, 0.007, 9.905], [-0.025, 6.39, 10.03], [2.239, 7.815, 10.022], [-2.261, 7.858, 10.107], [-0.025, 11.13, 12.004], [-0.031, 4.976, 12.273], [-2.154, 3.132, 12.255], [-2.375, 9.518, 12.426], [-0.024, 6.359, 14.805], [-0.094, 12.512, 14.634], [2.314, 8.124, 14.715], [-2.361, 7.987, 14.806], [0.698, 5.246, 17.346], [0.58, 8.941, 17.52], [0.814, 2.406, 17.316], [0.645, 11.733, 17.653], [2.74, 8.609, 19.57], [-1.593, 8.566, 19.509], [2.899, 5.613, 19.622], [-1.371, 5.568, 19.402], [0.596, 11.69, 21.697], [0.569, 5.291, 21.773], [0.741, 8.834, 21.655], [0.668, 2.527, 21.684], [2.935, 8.481, 24.025], [-1.692, 8.506, 24.156], [3.106, 5.506, 23.886], [-1.693, 5.532, 24.176]]}}, {"contact_face": "(11-20)", "contact_strains_percent": [3.6, -5.3], "area_angstrom2": 85.5, "formula": "Cd21Sb36Te40Zn18", "electron_barrier_eV": 0.86, "hole_barrier_eV": 0.62, "interface_energy_J_per_m2": 0.65, "rough_electron_barriers_at_the_semiconductors_upper_and_lower_faces_from_the_field_in_its_middle_eV": [0.79, 0.93], "k_mesh": [4, 2, 1], "largest_force_eV_per_angstrom": 0.099, "relaxation_settled": true, "thickest_mixed_layer_angstrom": 1.2, "contact_atoms": 36, "contact_atoms_over_3.6_angstrom_from_the_semiconductors": 26, "structure_from_the_learned_potential": {"lattice_angstrom": [[4.468, 6.376, 0.0], [-8.936, 6.376, 0.0], [0.447, -0.816, 43.828]], "species": ["Sb", "Sb", "Sb", "Sb", "Sb", "Sb", "Sb", "Te", "Te", "Cd", "Cd", "Te", "Cd", "Zn", "Zn", "Te", "Te", "Te", "Zn", "Te", "Te", "Cd", "Cd", "Cd", "Te", "Zn", "Te", "Zn", "Te", "Zn", "Te", "Te", "Cd", "Te", "Cd", "Te", "Cd", "Zn", "Te", "Zn", "Te", "Zn", "Te", "Te", "Cd", "Te", "Cd", "Te", "Cd", "Zn", "Te", "Zn", "Te", "Zn", "Te", "Te", "Cd", "Te", "Cd", "Te", "Cd", "Zn", "Te", "Zn", "Te", "Zn", "Te", "Te", "Cd", "Te", "Cd", "Te", "Cd", "Zn", "Zn", "Zn", "Te", "Te", "Te", "Te", "Te", "Te", "Cd", "Cd", "Cd", "Sb", "Sb", "Sb", "Sb", "Sb", "Te", "Sb", "Sb", "Sb", "Sb", "Sb", "Sb", "Sb", "Sb", "Sb", "Sb", "Sb", "Sb", "Sb", "Sb", "Sb", "Sb", "Sb", "Sb", "Sb", "Sb", "Sb", "Sb", "Sb", "Sb"], "cartesian_positions_angstrom": [[-2.361, 8.402, -17.518], [-0.672, 3.846, -17.842], [-5.017, 7.426, -17.718], [2.312, 5.191, -17.735], [-3.423, 3.099, -17.767], [-8.387, 5.813, -16.958], [-0.086, 1.97, -15.836], [-4.465, 4.94, -14.672], [-0.014, 5.386, -14.517], [1.99, 3.37, -14.504], [-2.108, 3.49, -14.214], [-4.37, 10.986, -14.358], [-1.945, 9.278, -14.695], [-4.503, 6.273, -12.384], [-0.012, 6.433, -12.15], [-2.29, 7.819, -12.307], [-6.688, 7.853, -12.336], [2.258, 7.879, -12.205], [0.021, 0.039, -12.257], [-4.48, 4.907, -10.073], [0.022, 4.921, -9.982], [2.231, 3.159, -10.064], [-2.249, 9.563, -10.088], [-2.218, 3.222, -9.983], [-4.484, 11.288, -10.052], [-4.47, 6.365, -7.831], [-2.245, 7.848, -7.835], [-8.935, 6.374, -7.813], [-6.703, 7.832, -7.818], [-0.005, 6.396, -7.785], [2.236, 7.835, -7.792], [-4.468, 4.912, -5.585], [-2.234, 9.564, -5.585], [-4.468, 11.288, -5.585], [2.234, 3.188, -5.585], [0.0, 4.912, -5.585], [-2.234, 3.188, -5.585], [-4.468, 6.376, -3.351], [-2.234, 7.841, -3.351], [-8.936, 6.376, -3.351], [-6.702, 7.841, -3.351], [0.0, 6.376, -3.351], [2.234, 7.841, -3.351], [-4.468, 4.912, -1.117], [-2.234, 9.564, -1.117], [-4.468, 11.288, -1.117], [2.234, 3.188, -1.117], [0.0, 4.912, -1.117], [-2.234, 3.188, -1.117], [-4.468, 6.376, 1.117], [-2.234, 7.841, 1.117], [-8.936, 6.376, 1.117], [-6.702, 7.841, 1.117], [0.0, 6.376, 1.117], [2.234, 7.841, 1.117], [-4.468, 4.912, 3.351], [-2.234, 9.564, 3.351], [-4.468, 11.288, 3.351], [2.234, 3.188, 3.351], [0.0, 4.912, 3.351], [-2.234, 3.188, 3.351], [-4.468, 6.376, 5.585], [-2.234, 7.841, 5.585], [-8.936, 6.376, 5.585], [-6.702, 7.841, 5.585], [0.0, 6.376, 5.585], [2.234, 7.841, 5.585], [-4.456, 4.867, 7.748], [-2.235, 9.55, 7.833], [-4.477, 11.264, 7.806], [2.228, 3.156, 7.846], [0.008, 4.902, 7.797], [-2.204, 3.148, 7.851], [-4.503, 6.365, 9.905], [-0.021, 6.427, 9.957], [4.486, 6.284, 10.067], [-6.738, 7.833, 10.113], [2.277, 7.813, 10.12], [-2.275, 7.836, 10.081], [-4.502, 4.898, 12.069], [-4.305, 10.991, 12.184], [0.084, 4.988, 12.198], [-2.198, 3.364, 12.212], [-6.684, 9.425, 12.493], [-1.724, 9.068, 12.624], [-0.6, 6.914, 14.36], [-4.722, 12.516, 14.658], [-2.449, 1.71, 14.575], [-4.762, 6.607, 14.831], [-7.144, 8.193, 15.017], [-1.526, 10.509, 15.531], [-2.559, 2.446, 17.364], [-1.407, 7.663, 17.552], [3.488, 4.51, 17.446], [0.091, 3.487, 17.508], [-4.112, 6.852, 17.678], [-7.261, 5.463, 17.818], [-0.473, 5.648, 19.412], [-1.909, 9.855, 19.683], [0.909, 1.623, 19.625], [-5.225, 8.788, 19.712], [2.329, 6.516, 19.426], [-3.676, 4.544, 19.784], [-2.785, 2.418, 21.7], [-4.275, 6.638, 21.776], [3.209, 4.602, 21.732], [-7.477, 5.363, 21.839], [-0.083, 3.324, 21.883], [-1.568, 7.598, 22.084], [-0.814, 5.742, 24.232], [-2.202, 9.731, 24.009], [0.786, 1.366, 23.829], [-5.416, 8.724, 24.143], [2.01, 6.47, 24.16], [-3.913, 4.346, 24.15]]}, "structure_relaxed_in_r2scan": {"lattice_angstrom": [[4.468, 6.376, 0.0], [-8.936, 6.376, 0.0], [0.438, -0.725, 43.848]], "species": ["Sb", "Sb", "Sb", "Sb", "Sb", "Sb", "Sb", "Te", "Te", "Cd", "Cd", "Te", "Cd", "Zn", "Zn", "Te", "Te", "Te", "Zn", "Te", "Te", "Cd", "Cd", "Cd", "Te", "Zn", "Te", "Zn", "Te", "Zn", "Te", "Te", "Cd", "Te", "Cd", "Te", "Cd", "Zn", "Te", "Zn", "Te", "Zn", "Te", "Te", "Cd", "Te", "Cd", "Te", "Cd", "Zn", "Te", "Zn", "Te", "Zn", "Te", "Te", "Cd", "Te", "Cd", "Te", "Cd", "Zn", "Te", "Zn", "Te", "Zn", "Te", "Te", "Cd", "Te", "Cd", "Te", "Cd", "Zn", "Zn", "Zn", "Te", "Te", "Te", "Te", "Te", "Te", "Cd", "Cd", "Cd", "Sb", "Sb", "Sb", "Sb", "Sb", "Te", "Sb", "Sb", "Sb", "Sb", "Sb", "Sb", "Sb", "Sb", "Sb", "Sb", "Sb", "Sb", "Sb", "Sb", "Sb", "Sb", "Sb", "Sb", "Sb", "Sb", "Sb", "Sb", "Sb", "Sb"], "cartesian_positions_angstrom": [[-2.376, 8.352, -17.566], [-0.665, 3.846, -17.841], [-5.004, 7.348, -17.792], [2.346, 5.178, -17.734], [-3.386, 3.08, -17.735], [-8.382, 5.844, -17.033], [-0.083, 1.968, -15.814], [-4.466, 4.945, -14.662], [-0.028, 5.392, -14.523], [2.012, 3.398, -14.547], [-2.116, 3.503, -14.175], [-4.371, 11.038, -14.395], [-1.984, 9.35, -14.658], [-4.519, 6.273, -12.37], [-0.023, 6.419, -12.142], [-2.295, 7.815, -12.313], [-6.685, 7.873, -12.359], [2.244, 7.868, -12.201], [0.025, 0.056, -12.254], [-4.485, 4.91, -10.066], [0.019, 4.909, -9.981], [2.239, 3.155, -10.078], [-2.255, 9.568, -10.097], [-2.23, 3.217, -9.986], [-4.481, 11.296, -10.055], [-4.472, 6.37, -7.828], [-2.246, 7.854, -7.84], [-8.936, 6.376, -7.815], [-6.703, 7.84, -7.821], [-0.009, 6.396, -7.788], [2.234, 7.838, -7.789], [-4.468, 4.912, -5.585], [-2.234, 9.564, -5.585], [-4.468, 11.288, -5.585], [2.234, 3.188, -5.585], [0.0, 4.912, -5.585], [-2.234, 3.188, -5.585], [-4.468, 6.376, -3.351], [-2.234, 7.841, -3.351], [-8.936, 6.376, -3.351], [-6.702, 7.841, -3.351], [0.0, 6.376, -3.351], [2.234, 7.841, -3.351], [-4.468, 4.912, -1.117], [-2.234, 9.564, -1.117], [-4.468, 11.288, -1.117], [2.234, 3.188, -1.117], [0.0, 4.912, -1.117], [-2.234, 3.188, -1.117], [-4.468, 6.376, 1.117], [-2.234, 7.841, 1.117], [-8.936, 6.376, 1.117], [-6.702, 7.841, 1.117], [0.0, 6.376, 1.117], [2.234, 7.841, 1.117], [-4.468, 4.912, 3.351], [-2.234, 9.564, 3.351], [-4.468, 11.288, 3.351], [2.234, 3.188, 3.351], [0.0, 4.912, 3.351], [-2.234, 3.188, 3.351], [-4.468, 6.376, 5.585], [-2.234, 7.841, 5.585], [-8.936, 6.376, 5.585], [-6.702, 7.841, 5.585], [0.0, 6.376, 5.585], [2.234, 7.841, 5.585], [-4.459, 4.864, 7.739], [-2.244, 9.554, 7.838], [-4.481, 11.27, 7.808], [2.233, 3.148, 7.857], [0.011, 4.898, 7.786], [-2.208, 3.15, 7.851], [-4.511, 6.334, 9.913], [-0.049, 6.452, 9.916], [4.455, 6.299, 10.067], [-6.743, 7.82, 10.113], [2.26, 7.832, 10.116], [-2.299, 7.845, 10.088], [-4.51, 4.863, 12.073], [-4.322, 11.009, 12.169], [0.111, 4.983, 12.129], [-2.186, 3.37, 12.224], [-6.673, 9.403, 12.49], [-1.53, 8.908, 12.655], [-0.54, 6.748, 14.334], [-4.725, 12.484, 14.635], [-2.437, 1.666, 14.568], [-4.788, 6.709, 14.835], [-7.219, 8.222, 15.006], [-1.435, 10.584, 15.514], [-2.558, 2.417, 17.404], [-1.455, 7.689, 17.609], [3.511, 4.432, 17.389], [0.092, 3.479, 17.54], [-4.157, 6.877, 17.704], [-7.266, 5.434, 17.796], [-0.466, 5.655, 19.436], [-1.908, 9.83, 19.708], [0.925, 1.613, 19.678], [-5.218, 8.846, 19.721], [2.335, 6.502, 19.339], [-3.662, 4.543, 19.792], [-2.774, 2.352, 21.604], [-4.288, 6.662, 21.782], [3.206, 4.613, 21.796], [-7.539, 5.394, 21.862], [-0.119, 3.289, 21.927], [-1.586, 7.619, 22.109], [-0.786, 5.765, 24.235], [-2.194, 9.724, 24.077], [0.773, 1.344, 23.918], [-5.462, 8.784, 24.127], [2.0, 6.583, 24.193], [-3.916, 4.362, 24.17]]}}], "notes_on_the_results": {"notes": ["the search could add or remove atoms at the chemical potentials given, as if from a reservoir, and the interface energy includes what that gained; had the two crystals been their only source, with pure elements left over or the alloy's proportions shifted, the same cells would give 0.62 J/m², or less if those elements reacted in turn"]}, "run_times": ["structure search with the learned potential PET-MAD, 4 runs (72 to 164 atoms): 333 to 583 s each on 16 vCPUs (AMD EPYC, Intel Xeon).", "r²SCAN relaxation in our DFT code (164 atoms): 256 s on 60 vCPUs (AMD EPYC).", "r²SCAN single point in our DFT code (164 atoms): 498 s on 60 vCPUs (AMD EPYC).", "r²SCAN relaxation in our DFT code, 3 runs (72 to 115 atoms): 78 to 151 s each on 16 vCPUs (AMD EPYC).", "r²SCAN single point in our DFT code, 3 runs (72 to 115 atoms): 91 to 146 s each on 16 vCPUs (AMD EPYC)."]}